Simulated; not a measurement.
{"film": "amorphous In–Mg oxide (In:Mg = 5:1)", "defect": "an oxygen vacancy", "series": "Oxygen vacancies in amorphous In–Mg oxide (In:Mg = 5:1), from site to site", "method": "Plane-wave PAW DFT in our DFT code, at the one k-point (¼, ¼, ¼) and at the film's own fixed lattice. r²SCAN found the structures, with the middle of a smooth cutoff at 330 eV in the searches and then at 540 eV. HSE06, DD-PBE0 and HISS are single points at those structures, at 510 eV. DD-PBE0 has 1/ε∞ = 0.254 of exact exchange, by the film's calculated ε∞, and HISS is a double range-separated hybrid. An even number of electrons was relaxed without spin, and then tested for a lower magnetic state in r²SCAN, but in the hybrids only at saddles with a narrow gap. \"HSE06, relaxed\" is no single point, but has each structure converged again in HSE06. At each charge DFT relaxed starting structures about the site, and for a full shell that stayed there a learned potential proposed more. The lowest form at the site was taken, which needn't be the lowest in the cell. Where hops were searched, it then settled, step by step, into any lower minimum that it reaches with its electrons kept, either over less than 0.2 eV or, if that minimum is no hop away, by a way no higher than its lowest hop. Values are for the settled form unless they say otherwise. A vacancy lies at that O site of the perfect film which is left over when all O are matched to those by the least movement, so it can move while trapped electrons stay on some of the same metals. An ionised one often settles at another site, and its main level then includes that move. Annealing, which wasn't done, would let an ionised one find lower sites and the glass close up further about it, and so raise its levels. Where no other start held two electrons, some moved metals or an O by 1 to 3 Å to make room for them, and how fast such a form arises is unknown. A formation energy has the Fermi level at the conduction edge, counts O from ½O₂ and H from ½H₂ at rest, and has Kumagai and Oba's correction for a charge's images. A level (q/q′) is the Fermi level at which those charges tie. Levels are counted from the same method's conduction edge in the perfect cell, with its atoms at rest, so a negative one is in the gap and a positive one in the band. That edge is at Γ, from a 2×2×2 mesh. Electrons that spread over more than a quarter of the atoms are the band's, and give no value. Atoms' shares and charges, lengths and harmonic wavenumbers are r²SCAN's. A free energy adds the ideal gas and three modes for each atom that comes or goes, and no other change in the film's vibrations or edges. To see whether the glass itself had relaxed, each full shell's form was undone, with any missing O put back in the best of up to 25 holes. A form one hop away wasn't, and may include such a gain. It's the end of one of the lowest few hops, and others may end lower. A metal counts as bonded to O and to H within 2.65 and 2.45 Å for In and 2.65 and 2.45 Å for Mg. A bond to O is broken or made if it passes that by 0.15 Å on both sides. Coordinates are in Å from the O, the vacant site, the H or the middle of two H.", "film's_making": "The film is modelled by 6 cubic and periodic cells of 145 atoms, with no surface and no hydrogen of their own. They're fully oxidised (In at +3, Mg at +2), so no cation dopes them, and they have no carriers. A learned potential cooled each from a melt, at 30 K/ps from 1,900 to 700 K, at no pressure. Its cations began mixed at random, and cells so small can't show whether they would separate. 2 more of this film's cells were dropped for beginning to crystallise. r²SCAN relaxed the cells to zero pressure, though a cube keeps a shear stress, mostly of 1 to 2 GPa, and aged them: it put a vacancy (neutral, and +2) or a proton at each O, or a hydride beside each metal atom, relaxed, undid that and relaxed again, and kept forms that were over 0.04 eV lower with no O–O or metal–metal bond. A wider search can still find lower ones. A sputtered or ALD film isn't made so, and its structure may differ.", "known_errors": "A random sample of defects was repeated, across some tens of amorphous oxides of In or Sn with various other cations. At the same structures, 34 r²SCAN levels differed in VASP by 0.03 eV, and 70 formation energies by 0.05 (root mean squares; 2 and 4% of the gap). From each method's conduction edge, 136 levels lay on average 0.53 eV higher in r²SCAN than in the RPA with G₀W₀'s edge, and 0.38 higher in HSE06 (20 and 14% of G₀W₀'s gap). DD-PBE0's and HISS's differed from the RPA's by 2 and 4% of it (root mean squares), though their gaps are 19 and 23% wider. None of those was a one-electron level, or that of a hydroxyl's own search. The following tests are of the same methods in amorphous In–Ga–Zn oxides, and not in this film. At 34 sites r²SCAN's search was repeated with twice the effort and another seed. Of their 60 forms, 49 kept their energy within 0.05 eV. Seven came out lower, by up to 0.4 eV (about 30% of r²SCAN's gap), and four higher, by up to 0.75. Forms in five compositions were relaxed again in cells eight times as large, in r²SCAN at the lower cutoff and with no new search. Some bare vacancies then gave their electrons to the band, and fell by 0.4 to 1.5 eV (30% of r²SCAN's gap or more), so the small cell can hold forms that a film wouldn't. They were all three neutral ones whose filled level lay within 0.3 eV of the conduction edge, three of 13 from there to 0.7, and seven of nine at +1 within 0.6, but none of 13 deeper forms. With electrons kept at the defect, 39 levels moved by 0.05 eV (root mean square; 4% of that gap), and 81 formation energies by 0.06, but 20 others, in which more than five atoms move over 0.5 Å, by 0.18 (15%). Where the ionised vacancy barely stays at its site, how far it settles depends on the search. ", "lab_check": "Nothing that this method gives for defects in this film has been checked against measurements. Against six measured amorphous oxides with Sn or Mg, HSE06's gaps were on average 31% too narrow, and HISS's and DD-PBE0's 12 and 15% off (root mean squares). What follows is of the same method in oxides of In, Ga and Zn alone. We found no measured thermodynamic level or formation energy of this defect in an amorphous film, so those and their trends with composition are unchecked. In crystalline ZnO, each method makes the vacancy deep, with no stable +1 charge, as is observed. Its filled level's depth there was 32% (1.0 eV) less than its absorption peak's energy in HSE06, which misses our bar of 0.8 eV, and 9 to 11% less in DD-PBE0 and HISS. With no bar set, 53 neutral vacancies' filled levels in amorphous InGaZnO₄ were compared with the mean optical depths of states in two sorts of transistor, which were put down to vacancies only by comparison with DFT. On average HSE06's were 17 and 31% too shallow, DD-PBE0's 36 and 13% too deep, and HISS's within 15%. HSE06's gap of amorphous InGaZnO₄ is 21% under measured ones, and DD-PBE0's and HISS's are 8 to 9% over.", "cell": {"atoms": "In50 Mg10 O85", "side_Å": 12.34, "film's_density_g/cm³": 6.47}, "site": "cell 4, site 82 (In3Mg), an O that was chosen at random, apart from its cell's others", "that_O_in_the_perfect_film": {"its_metals_(and_how_many_O_each_has)": "Mg at 2.04 Å (5 O), In at 2.10 Å (6 O), In at 2.19 Å (6 O), In at 2.25 Å (6 O)", "Bader_charge_e": -1.36, "electron's_potential_energy_over_the_mean_at_O_eV": 0.07, "atoms_within_3.5_Å_xyz": "O 0.00 0.00 0.00; Mg 2.01 0.28 0.13; In -1.44 1.47 0.42; In -1.35 -1.64 0.49; In -0.18 0.07 -2.25; O 1.99 -0.14 -1.89; O -1.02 -1.84 -1.84; O -2.00 1.18 -1.73; O 1.72 2.31 0.53; O -2.78 -0.18 0.97; O 2.65 -1.22 1.26; O -1.01 -0.89 2.88; O -0.52 2.30 2.37"}, "cell's_gap_eV": {"r²SCAN": 1.35, "HSE06": 2.25, "DD-PBE0": 2.98, "HISS": 3.13, "HSE06, relaxed": 2.3}, "calculated_static_permittivity_in_the_correction": 14.6, "charges": [{"charge": "+2", "starting_structures": "28, of which 5 went to another place or bonding", "has_settled_at_another_O_site": {"its_metals_(and_how_many_O_each_has)": "Mg at 2.08 Å (5 O), In at 2.15 Å (5 O), In at 2.26 Å (6 O), In at 2.28 Å (5 O)", "Bader_charge_e": -1.38, "electron's_potential_energy_over_the_mean_at_O_eV": 0.14}, "from_the_chosen_site_Å": 5.53, "film's_change": {"furthest_move": "O by 2.77 Å", "move_over_0.5_Å": "4 O, 2 In and 2 Mg", "bonds_broken": "7 In–O and 1 Mg–O", "bonds_made": "8 In–O and 1 Mg–O"}, "atoms_within_3.5_Å_xyz": "O -0.76 -1.06 -1.34; In 0.64 -2.28 -0.43; In 1.96 0.46 1.39; In -2.57 -0.05 -0.62; O 2.06 -1.57 0.89; Mg -1.02 2.51 0.40; O 0.78 2.25 1.38; O -2.10 1.11 1.44; O -2.18 1.94 -1.14; O 0.78 -0.22 3.15; O 3.01 1.42 -0.14; In -1.11 0.72 3.20", "formation_energy_eV": {"r²SCAN": 2.42, "HSE06": 2.46, "DD-PBE0": 3.11, "HISS": 3.46, "HSE06, relaxed": 2.52}, "of_which_the_images'_correction_in_r²SCAN_eV": 0.36, "formation_energy_at_the_chosen_site,_before_it_settles_eV": {"r²SCAN": 3.69, "HSE06": 3.74, "DD-PBE0": 4.4, "HISS": 4.82, "HSE06, relaxed": 3.76}}, {"charge": "+1", "starting_structures": "3, of which 1 gave electrons to the conduction band", "trapped_electrons": {"of_the_highest_filled_level": "In with 5 O has 15% (and gains 0.30 e), In with 5 O has 6% (and gains 0.13 e)", "closest_of_those_metals": "In–In at 3.25 Å, against 3.12 in the perfect film"}, "film's_change": {"furthest_move": "Mg by 0.30 Å"}, "trapped_electrons'_Kohn–Sham_level_eV": {"r²SCAN": -0.04, "HSE06": -0.31, "DD-PBE0": -0.94, "HISS": -0.62, "HSE06, relaxed": -0.47}, "formation_energy_eV": {"r²SCAN": 3.89, "HSE06": 3.85, "DD-PBE0": 4.21, "HISS": 4.71, "HSE06, relaxed": 3.88}, "of_which_the_images'_correction_in_r²SCAN_eV": 0.12}, {"charge": "0", "starting_structures": "31", "trapped_electrons": {"of_the_highest_filled_level": "In with 5 O has 17% (and gains 0.58 e), In with 5 O has 8% (and gains 0.25 e), In with 5 O has 5% (and gains 0.16 e)", "closest_of_those_metals": "In–In at 3.06 Å, against 3.12 in the perfect film"}, "film's_change": {"furthest_move": "Mg by 0.21 Å"}, "atoms_within_3.5_Å_xyz": "In -1.35 1.38 0.40; In -1.40 -1.68 0.51; Mg 2.22 0.33 0.09; In -0.21 0.13 -2.34; O -0.97 -1.76 -1.74; O 1.92 -0.13 -1.84; O 1.74 2.25 0.53; O -1.99 1.19 -1.77; O -2.81 -0.21 0.99; O 2.62 -1.19 1.25; O -1.00 -0.88 2.85; O -0.49 2.29 2.38; O -0.70 3.39 -0.36", "trapped_electrons'_Kohn–Sham_level_eV": {"r²SCAN": 0.06, "HSE06": -0.22, "DD-PBE0": -0.84, "HISS": -0.45, "HSE06, relaxed": -0.45}, "formation_energy_eV": {"r²SCAN": 4.15, "HSE06": 3.96, "DD-PBE0": 4.02, "HISS": 4.55, "HSE06, relaxed": 3.94}, "a_lower_form_one_hop_away": {"hop": "the vacancy moves", "barrier_in_r²SCAN_eV": 1.21, "formation_energy_eV": {"r²SCAN": 3.33, "HSE06": 3.0, "DD-PBE0": 3.02, "HISS": 3.36, "HSE06, relaxed": 2.98}}}], "level_(+2/0)_from_the_conduction_edge_eV": {"r²SCAN": 0.86, "HSE06": 0.75, "DD-PBE0": 0.45, "HISS": 0.54, "HSE06, relaxed": 0.71}, "that_level_with_the_lower_forms_one_hop_away_eV": {"r²SCAN": 0.45, "HSE06": 0.27, "DD-PBE0": -0.04, "HISS": -0.05, "HSE06, relaxed": 0.23}, "stable_charge_at_the_conduction_edge,_before_any_hop": {"r²SCAN": "+2", "HSE06": "+2", "DD-PBE0": "+2", "HISS": "+2", "HSE06, relaxed": "+2"}, "those_methods_agree_on_it": true, "levels_with_every_charge_at_the_chosen_site_eV": {"(+2/0)": {"r²SCAN": 0.23, "HSE06": 0.11, "DD-PBE0": -0.19, "HISS": -0.13, "HSE06, relaxed": 0.09}, "(+2/+1)": {"r²SCAN": 0.2, "HSE06": 0.11, "DD-PBE0": -0.19, "HISS": -0.11, "HSE06, relaxed": 0.12}, "(+1/0)": {"r²SCAN": 0.26, "HSE06": 0.11, "DD-PBE0": -0.19, "HISS": -0.16, "HSE06, relaxed": 0.06}}, "correlation_energy_U_there,_the_second_electron's_level_less_the_first's_eV": {"r²SCAN": 0.06, "HSE06": 0.0, "DD-PBE0": -0.01, "HISS": -0.05, "HSE06, relaxed": -0.06}, "notes": ["At charge +1, in r²SCAN, HSE06 and relaxed HSE06, the highest filled level lies over the conduction edge or within 0.6 eV of it, so in a larger cell the band may take its electrons.", "At charge 0, in r²SCAN and HSE06, the highest filled level lies over the conduction edge or within 0.3 eV of it, so in a larger cell the band may take its electrons.", "At charge 0, r²SCAN's search found a way under 0.2 eV high on which it gives electrons to the conduction band.", "In DD-PBE0 and HISS, the other charge is the stable one after that hop."], "note_on_the_runs": "A run of rough relaxations has up to four, with the time of all and the steps of the longest.", "run_times": ["rough r²SCAN relaxations of a search, in our DFT code, 28 runs (144 to 145 atoms): 53 to 817 s each on 4 vCPUs (AMD EPYC, Intel Xeon).", "relaxations with a learned potential, and not DFT, 2 runs (144 atoms): 6 to 7 s each on one shared H100.", "r²SCAN relaxation and single point, in our DFT code, 5 runs (144 to 145 atoms): 171 to 661 s each on 8 vCPUs (AMD EPYC, Intel Xeon).", "single points in HSE06, DD-PBE0, HISS, with the search for lower states, in our DFT code, 5 runs (144 to 145 atoms): 38 to 87 s each on one H100.", "HSE06 relaxation and single point, in our DFT code, 5 runs (144 to 145 atoms): 19 to 44 s each on one H100.", "the molecule O₂ in each method, in our DFT code (2 atoms): 59 s on one H200.", "r²SCAN force constants by finite differences, in our DFT code (145 atoms): 159 s on 8 vCPUs (AMD EPYC).", "single points in r²SCAN, HSE06, DD-PBE0, HISS, with the search for lower states, in our DFT code (145 atoms): 4,831 s on 32 vCPUs (Intel Xeon).", "single points in HSE06, with the search for lower states, in our DFT code (145 atoms): 760 s on 32 vCPUs (AMD EPYC)."]}